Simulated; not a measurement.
{"formula": "Cu2Hg2SF6", "space_group": "Fd-3m", "property": "magnetic ground state among collinear orders", "method": {"name": "r²SCAN", "program": "dft", "known_error": "On oxides and halides that come out as metals without a U in our tests, it told rightly whether a magnet has a net moment or is an antiferromagnet in 25 of 44, and gave moments to 32 of 38 that have no magnetic order. Its competing phases and elements may have used one too. Put on one zero, their energies agreed within 0.13 meV per atom in nine of ten, but about one magnetic run in fifty ended in another state."}, "notes": ["The moments are spins alone, and a site's is that within a sphere whose radius is about 0.4 of its atom's shortest bond.", "The values with spin–orbit coupling rest on a further run, with no atom moved and the spins started along c. All the others leave it out.", "Without a U, r²SCAN can turn an insulating oxide or halide with moments into a metal.", "r²SCAN can give a metal moments that are too large, or that the real one lacks, and can choose the wrong order."], "caution": "Some of these results are doubtful; see the notes after them.", "structure": {"origin_choice": 2, "cell": {"a": 10.74}, "sites": [["Cu", "16c", 0, 0, 0], ["Hg", "16d", 0.5, 0.5, 0.5], ["S", "8b", 0.375, 0.375, 0.375], ["F", "48f", 0.3174, 0.125, 0.125]], "relaxed_in": "r²SCAN", "starting_structure": "a measured one from the Crystallography Open Database"}, "values": {"magnetic_order": "ferromagnetic", "kind_of_order_is_decided_in_this_method": false, "net_moment_μB_per_formula_unit": 2.0, "magnetisation_T": 0.15, "site_moments_μB": {"Cu": 0.78, "F": 0.08}, "spin_polarisation_at_fermi_level_percent": -100, "whole_band_gap_of_the_insulating_spin_eV": 1.35, "with_spin_orbit": {"sizes_of_spin_moments_μB": {"Cu": 0.77}, "net_spin_moment_μB_per_formula_unit": 1.99}, "without_it_on_the_same_k_points": {"sizes_of_spin_moments_μB": {"Cu": 0.78}, "net_spin_moment_μB_per_formula_unit": 2.0}, "list_of_orders": [{"order": "parallel spins", "energy_meV_per_magnetic_atom": 0}, {"order": "spins opposed in 1/4 of the Cu–Cu pairs at 3.80 Å and half at 6.58 Å", "energy_meV_per_magnetic_atom": 24}, {"order": "spins opposed in 1/3 of the Cu–Cu pairs at 3.80 Å and 2/3 at 6.58 Å", "energy_meV_per_magnetic_atom": 36}, {"order": "spins opposed in 2/3 of the Cu–Cu pairs at 3.80 Å and 1/3 at 6.58 Å", "energy_meV_per_magnetic_atom": 60}]}, "ground_state": {"method": "r²SCAN", "program": "dft", "energy_above_hull_meV_per_atom": 7}, "notes_on_the_results": {"notes": ["By their coarse meshes of k-points, the list's energies can be several meV off.", "The polarisation is averaged over about 0.1 eV, and is negative since it favours the minority spin.", "The magnetic order is undecided, since the lowest states are too close to rank with confidence. One of them has opposed spins and no net moment, and the values are for another.", "This is the lowest state found from six collinear starts. The list's distances and energies, per Cu, are from rougher runs with fewer k-points, on the structure relaxed from parallel spins. With the two compared states relaxed and with the full k-points, the best other state lies 3.4 meV per Cu higher. The list leaves out further states, from +93 up.", "The best other state, which lay at +24 meV per Cu in the rougher runs, has relaxed into a structure that differs from the ground state's by a strain of up to 6.0% and shifts of up to 0.12 Å. A start with parallel spins that is relaxed from there reaches no clearly lower form.", "The Cu ions lie on a symmetry axis and, by a rough count from the net moment, may have their d level partly filled, and no run started from a Jahn–Teller distortion that alternates from ion to ion. So r²SCAN could have missed a gap that needs such a distortion, or an order of the orbitals or charges.", "It is a half-metal, with its gap in the majority spin."]}}